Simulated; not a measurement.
{"material": "P4/mbm Nb₃B₂(110) on P6₃/mmc C(0001)", "family": "joints between two conductors", "design": {"substrate": "C P6_3/mmc", "film": "Nb3B2", "fit": 1}, "method": "One abrupt interface between two stoichiometric slabs in vacuum, at 0 K, with the film strained to the substrate. Indices are on the axes of each space group's standard setting. Each crystal was relaxed beforehand in r²SCAN+rVV10 in VASP. The learned potential PET-MAD ranked its faces and endings, and with D3 chose the arrangement, and but for magnetic metals and some other magnets set the film's thinning and inner displacements and each slab's far face, which DFT holds as they are. r²SCAN+rVV10 in our DFT code (PAW, 480 eV, dipole correction) relaxed up to 6 Å on each side of the interface, and the same atoms of each slab alone, for up to three pairs of endings. The values are those of the pair with the highest work of separation less the cost of its two cuts, which is the potential's less what the bare slabs gain in DFT.", "check_against_measurements": {"summary": "The works were compared with published values for 30 pairs. The 6 pairs of solid elements, whose values rest on estimated surface energies, were 0.27 J/m² off (root mean square), but the 24 of a metal on a carbide, nitride or boride, mostly measured as liquid drops and then raised by 28% (the median by which the solid metals' calculated surface energies exceed their liquids' measured surface tensions), were 1.3 J/m² too high on average, and their differences hardly beat predicting none (1.15 against 1.26 J/m²). The work functions of 41 faces, nearly all of elements, were 0.31 eV off, and 0.11 eV too low on average. Works between other compounds, and the distance, are unchecked. About a fifth of the library was added after this comparison: most of its magnets, ordered alloys and semimetals, every crystal of over 24 atoms, and those with Pr, Nd or a noble gas.", "properties": {"work of separation": {"bar": "missed, with an error in a change of 1.18 J/m², against a bar of 0.45 and 1.44 for predicting no change", "least_change_taken_as_resolved": "1.45 J/m²"}, "contact potential": {"bar": "missed, with an error in a change of 0.41 eV, against a bar of 0.30 and 0.82 for predicting no change", "least_change_taken_as_resolved": "0.45 eV"}}}, "warnings": ["Nothing tests how far the two crystals would react in time, or whether this interface could be grown. Other faces, endings or oxygen contents can give very different values."], "caution": "Some of these results are doubtful; see the notes after them.", "substrate": {"formula": "C", "space_group": "P6_3/mmc", "lattice_lengths_A": [2.456, 2.456, 6.64], "face": "(0001)", "cells_in_the_ending": 1, "outer_planes_before_relaxing": "C₂, C₂ at 3.3 Å", "bare_work_function_eV": 4.32}, "film": {"formula": "Nb3B2", "space_group": "P4/mbm", "lattice_lengths_A": [6.195, 6.195, 3.289], "face": "(110)", "cells_in_the_ending": 1, "outer_planes_before_relaxing": "Nb, Nb₂ at 0.6 Å, Nb at 1.3 Å, B at 1.9 Å", "on_the_relaxed_bare_face": "each element's outermost atom lies at a depth of 0.0 Å for Nb and 1.7 Å for B", "note": "The lattice lengths are the unstrained crystal's, and the bare levels the strained film's.", "bare_work_function_eV": 4.79}, "fit": "2 cells of Nb₃B₂(110) on 11 of C(0001), with [001] along [5-4-10], in 57.5 Å² and 148 atoms; the film is strained by +2.8% and −3.0% in the plane and +0.4% along its normal", "values": {"work_of_separation_J_per_m2": 1.53, "shortest_distance_across_A": 2.3, "contact_potential_eV": 0.47}, "standard_errors": {"contact_potential_eV": 0.06}, "definitions": {"work_of_separation_J_per_m2": "The energy to part the interface into two relaxed slabs, with the film still strained.", "shortest_distance_across_A": "The shortest distance between an atom of the substrate and one of the film.", "contact_potential_eV": "The film's work function less the substrate's, on the bare faces that join.", "standard_errors": "Rough allowances for tied endings, a field in a slab, charge in r²SCAN's bands or a semimetal's gap on the k-mesh. They aren't statistical, and leave out the method's own error."}, "search": ["the learned potential PET-MAD, with D3's dispersion, relaxed 32 placings of 3 pairs of endings, and has a work of separation of 0.97 J/m² for this one", "C ends, before relaxing and in one cell of its face, in C₂, C₂ at 3.3 Å", "Nb₃B₂ ends, before relaxing and in one cell of its face, in Nb, Nb₂ at 0.6 Å, Nb at 1.3 Å, B at 1.9 Å"], "other_endings": ["in the same DFT with Nb₃B₂ ending in Nb, Nb at 0.6 Å, B at 1.3 Å, Nb₂B₂ at 2.2 Å (the cut goes through a plane of Nb₂, and leaves it partly filled, with Nb), which ranks 0.17 J/m² behind: contact potential −0.57 eV and work of separation 1.43 J/m², with a bare work function of 3.75 eV for Nb₃B₂ and Nb–C nearest across (its joined cell's furthest atom, of C, moved 0.53 Å)", "in the same DFT with Nb₃B₂ ending in B, Nb₂B₂ at 0.9 Å, B at 1.8 Å, Nb at 2.5 Å, which ranks 1.11 J/m² behind: contact potential +0.55 eV and work of separation 0.42 J/m², with a bare work function of 4.88 eV for Nb₃B₂ and B–C nearest across (its joined cell's furthest atom, of B, moved 0.28 Å)"], "bonding": "shortest distance across 2.30 Å (Nb–C, the film's atom first); contacts within 1.17 times their covalent radii and 0.7 Å of both atoms' shortest: Nb–C 47.0 per nm² at 2.30–2.79 Å", "structure": {"cell_A": [[-1.228, 6.381, 0.0], [-8.596, -2.127, 0.0], [0.0, 0.0, 38.4]], "symbols": "C C C C C C C C C C C C C C C C C C C C C C C C C C C C C C C C C C C C C C C C C C C C C C C C C C C C C C C C C C C C C C C C C C C C C C C C C C C C C C C C C C C C C C C C B Nb Nb B B B Nb Nb Nb Nb B Nb Nb B B B Nb Nb Nb Nb B Nb Nb B B B Nb Nb Nb Nb B Nb Nb B B B Nb Nb Nb Nb B Nb Nb B B B Nb Nb Nb Nb B Nb Nb B B B Nb Nb Nb Nb", "substrate_atoms": 88, "positions_from_the_learned_potential_A": [[-7.39, -0.0, 7.07], [-7.39, 1.41, 7.07], [-7.37, -0.0, 10.58], [-6.15, 0.71, 10.58], [-7.35, 0.06, 14.03], [-7.35, 1.48, 14.02], [-7.34, 0.11, 17.21], [-6.11, 0.85, 17.16], [-8.62, 2.12, 7.07], [-8.62, 3.54, 7.07], [-8.6, 2.12, 10.58], [-7.37, 2.83, 10.58], [-8.58, 2.19, 14.04], [-8.58, 3.6, 14.04], [-8.58, 2.25, 17.27], [-7.35, 2.95, 17.06], [-4.93, -0.0, 7.07], [-4.93, 1.41, 7.07], [-4.92, -0.0, 10.58], [-3.69, 0.71, 10.58], [-4.9, 0.06, 14.04], [-4.9, 1.48, 14.05], [-4.87, 0.13, 17.33], [-3.67, 0.83, 17.59], [-6.16, 2.12, 7.07], [-6.16, 3.54, 7.07], [-6.15, 2.12, 10.58], [-4.92, 2.83, 10.58], [-6.12, 2.19, 14.02], [-6.12, 3.6, 14.02], [-6.1, 2.26, 17.09], [-4.89, 2.98, 17.42], [-7.39, 4.25, 7.07], [-6.16, -0.71, 7.07], [-7.37, 4.25, 10.58], [-6.15, 4.96, 10.58], [-7.35, 4.31, 14.01], [-6.12, -0.65, 14.02], [-7.34, 4.38, 17.03], [-6.11, 5.08, 17.25], [-2.48, -0.0, 7.07], [-2.48, 1.41, 7.07], [-2.46, -0.0, 10.58], [-1.23, 0.71, 10.58], [-2.44, 0.06, 14.1], [-2.44, 1.48, 14.1], [-2.45, 0.12, 17.87], [-1.2, 0.82, 17.65], [-3.7, 2.12, 7.07], [-3.7, 3.54, 7.07], [-3.69, 2.12, 10.58], [-2.46, 2.83, 10.58], [-3.67, 2.19, 14.08], [-3.67, 3.6, 14.09], [-3.7, 2.25, 17.85], [-2.42, 2.95, 17.85], [-4.93, 4.25, 7.07], [-3.7, -0.71, 7.07], [-4.92, 4.25, 10.58], [-3.69, 4.96, 10.58], [-4.9, 4.31, 14.06], [-3.67, -0.65, 14.07], [-4.88, 4.38, 17.4], [-3.7, 5.06, 17.92], [-0.02, -0.0, 7.07], [-8.62, -0.71, 7.07], [-1.23, 6.38, 10.58], [-7.37, -1.42, 10.58], [-8.58, -2.07, 14.07], [-8.58, -0.65, 14.06], [-8.56, -2.02, 17.48], [-7.35, -1.31, 17.12], [-1.25, 2.12, 7.07], [-1.25, 3.54, 7.07], [-1.23, 2.12, 10.58], [-8.6, 0.71, 10.58], [-1.21, 2.19, 14.09], [-1.21, 3.6, 14.08], [-1.22, 2.23, 17.51], [-8.59, 0.81, 17.35], [-2.48, 4.25, 7.07], [-2.48, 5.67, 7.07], [-2.46, 4.25, 10.58], [-1.23, 4.96, 10.58], [-2.44, 4.31, 14.09], [-2.44, 5.73, 14.09], [-2.41, 4.38, 17.83], [-1.23, 5.07, 17.4], [-7.35, 3.4, 31.33], [-4.95, -1.06, 30.7], [-7.92, -1.71, 30.7], [-3.92, 4.28, 30.49], [-2.2, 4.65, 30.49], [-7.36, 3.4, 29.63], [-2.14, -0.32, 29.1], [-9.49, 2.88, 28.48], [-5.22, 3.92, 28.48], [-6.44, -1.38, 27.84], [-3.06, 4.47, 27.18], [-0.6, 0.05, 26.27], [-3.67, -0.69, 26.27], [-8.26, 3.19, 26.27], [-6.45, 3.62, 26.27], [-3.06, 4.47, 25.34], [-6.44, -1.38, 24.7], [-5.2, 3.93, 24.09], [-9.51, 2.87, 24.09], [-2.14, -0.32, 23.45], [-7.36, 3.4, 22.84], [-4.89, -1.02, 21.94], [-7.98, -1.75, 21.92], [-3.97, 4.25, 21.86], [-2.16, 4.68, 21.86], [-7.34, 3.41, 20.99], [-2.16, -0.34, 20.35], [-9.5, 2.92, 19.67], [-5.18, 3.91, 19.64], [-6.41, -1.38, 19.28], [-6.74, 0.21, 31.33], [-5.57, 2.13, 30.7], [-8.53, 1.48, 30.7], [-3.3, 1.09, 30.49], [-1.58, 1.46, 30.49], [-6.74, 0.21, 29.63], [-2.75, 2.87, 29.1], [-8.88, -0.31, 28.48], [-4.61, 0.73, 28.48], [-7.05, 1.81, 27.84], [-2.44, 1.28, 27.18], [-1.21, 3.24, 26.27], [-4.29, 2.5, 26.27], [-7.64, -0.0, 26.27], [-5.84, 0.43, 26.27], [-2.44, 1.28, 25.34], [-7.05, 1.81, 24.7], [-4.59, 0.75, 24.09], [-8.9, -0.32, 24.09], [-2.75, 2.87, 23.46], [-6.75, 0.21, 22.84], [-5.5, 2.17, 21.92], [-8.6, 1.44, 21.92], [-3.35, 1.06, 21.86], [-1.54, 1.49, 21.85], [-6.75, 0.21, 21.0], [-2.75, 2.86, 20.38], [-8.9, -0.29, 19.63], [-4.59, 0.73, 19.67], [-7.1, 1.8, 19.23]], "relaxed_positions_A": [[-7.39, -0.0, 7.07], [-7.39, 1.41, 7.07], [-7.37, -0.0, 10.58], [-6.15, 0.71, 10.58], [-7.41, 0.09, 13.86], [-7.42, 1.5, 13.85], [-7.33, 0.0, 17.09], [-6.09, 0.74, 17.09], [-8.62, 2.12, 7.07], [-8.62, 3.54, 7.07], [-8.6, 2.12, 10.58], [-7.37, 2.83, 10.58], [-8.64, 2.21, 13.88], [-8.64, 3.63, 13.87], [-8.56, 2.14, 17.13], [-7.33, 2.85, 16.92], [-4.93, -0.0, 7.07], [-4.93, 1.41, 7.07], [-4.92, -0.0, 10.58], [-3.69, 0.71, 10.58], [-4.96, 0.09, 13.88], [-4.96, 1.5, 13.89], [-4.85, 0.03, 17.19], [-3.64, 0.73, 17.39], [-6.16, 2.12, 7.07], [-6.16, 3.54, 7.07], [-6.15, 2.12, 10.58], [-4.92, 2.83, 10.58], [-6.19, 2.21, 13.85], [-6.19, 3.63, 13.86], [-6.09, 2.16, 16.98], [-4.87, 2.87, 17.26], [-7.39, 4.25, 7.07], [-6.16, -0.71, 7.07], [-7.37, 4.25, 10.58], [-6.15, 4.96, 10.58], [-7.41, 4.34, 13.85], [-6.18, -0.62, 13.86], [-7.32, 4.27, 16.91], [-6.09, 4.98, 17.14], [-2.48, -0.0, 7.07], [-2.48, 1.41, 7.07], [-2.46, -0.0, 10.58], [-1.23, 0.71, 10.58], [-2.5, 0.09, 13.94], [-2.5, 1.5, 13.94], [-2.43, 0.02, 17.66], [-1.17, 0.71, 17.51], [-3.7, 2.12, 7.07], [-3.7, 3.54, 7.07], [-3.69, 2.12, 10.58], [-2.46, 2.83, 10.58], [-3.73, 2.21, 13.92], [-3.73, 3.63, 13.93], [-3.66, 2.15, 17.59], [-2.39, 2.84, 17.68], [-4.93, 4.25, 7.07], [-3.7, -0.71, 7.07], [-4.92, 4.25, 10.58], [-3.69, 4.96, 10.58], [-4.96, 4.34, 13.9], [-3.73, -0.63, 13.91], [-4.85, 4.27, 17.26], [-3.67, 4.97, 17.71], [-0.02, -0.0, 7.07], [-8.62, -0.71, 7.07], [-1.23, 6.38, 10.58], [-7.37, -1.42, 10.58], [-8.64, -2.04, 13.9], [-8.64, -0.62, 13.9], [-8.54, -2.13, 17.27], [-7.33, -1.41, 16.96], [-1.25, 2.12, 7.07], [-1.25, 3.54, 7.07], [-1.23, 2.12, 10.58], [-8.6, 0.71, 10.58], [-1.27, 2.21, 13.92], [-1.27, 3.63, 13.92], [-1.19, 2.13, 17.36], [-8.56, 0.71, 17.2], [-2.48, 4.25, 7.07], [-2.48, 5.67, 7.07], [-2.46, 4.25, 10.58], [-1.23, 4.96, 10.58], [-2.5, 4.34, 13.94], [-2.5, 5.75, 13.93], [-2.38, 4.28, 17.69], [-1.21, 4.97, 17.24], [-7.37, 3.48, 31.21], [-4.97, -0.98, 30.58], [-7.94, -1.63, 30.58], [-3.94, 4.36, 30.37], [-2.22, 4.72, 30.37], [-7.38, 3.48, 29.5], [-2.16, -0.25, 28.97], [-9.51, 2.96, 28.36], [-5.24, 3.99, 28.36], [-6.45, -1.31, 27.72], [-3.08, 4.54, 27.06], [-0.62, 0.12, 26.15], [-3.69, -0.61, 26.15], [-8.28, 3.26, 26.15], [-6.47, 3.7, 26.15], [-3.08, 4.54, 25.22], [-6.45, -1.31, 24.58], [-5.22, 4.01, 23.96], [-9.53, 2.94, 23.96], [-2.16, -0.24, 23.32], [-7.37, 3.48, 22.71], [-4.91, -0.94, 21.78], [-7.99, -1.68, 21.77], [-4.0, 4.32, 21.73], [-2.16, 4.76, 21.72], [-7.37, 3.48, 20.87], [-2.18, -0.25, 20.22], [-9.5, 2.98, 19.52], [-5.23, 4.0, 19.51], [-6.43, -1.33, 19.14], [-6.76, 0.29, 31.21], [-5.58, 2.21, 30.58], [-8.55, 1.56, 30.58], [-3.32, 1.17, 30.37], [-1.6, 1.53, 30.37], [-6.76, 0.29, 29.5], [-2.77, 2.94, 28.97], [-8.9, -0.23, 28.36], [-4.63, 0.8, 28.36], [-7.07, 1.88, 27.72], [-2.46, 1.35, 27.06], [-1.23, 3.31, 26.15], [-4.31, 2.58, 26.15], [-7.66, 0.07, 26.15], [-5.86, 0.51, 26.15], [-2.46, 1.35, 25.22], [-7.07, 1.88, 24.58], [-4.6, 0.82, 23.96], [-8.92, -0.25, 23.96], [-2.77, 2.94, 23.32], [-6.76, 0.29, 22.71], [-5.53, 2.25, 21.77], [-8.61, 1.51, 21.78], [-3.38, 1.12, 21.72], [-1.54, 1.57, 21.72], [-6.76, 0.28, 20.87], [-2.75, 2.95, 20.25], [-8.91, -0.21, 19.51], [-4.62, 0.79, 19.52], [-7.09, 1.9, 19.12]], "largest_force_eV_per_A": 0.07}, "notes_on_the_results": {"warnings": ["C has few states at its Fermi level, which its faces, strain or doping can therefore move, and it's calculated without spin–orbit coupling. On this k-mesh its slab shows a gap of 0.11 eV, within which that level is unsure, and the standard errors allow half of it."]}, "run_times": ["structure search with the learned potential PET-MAD and D3 (148 atoms): 628 s on 16 vCPUs (AMD EPYC).", "r²SCAN+rVV10 relaxation of a slab in our DFT code, 11 runs (60 to 148 atoms): 77 to 1,040 s each on 16 vCPUs (AMD EPYC, Intel Xeon).", "r²SCAN+rVV10 single point of a slab in our DFT code, 3 runs (148 atoms): 260 to 324 s each on 60 vCPUs (AMD EPYC, Intel Xeon).", "r²SCAN+rVV10 single point of a slab in our DFT code, 4 runs (60 to 88 atoms): 116 to 244 s each on 16 vCPUs (AMD EPYC, Intel Xeon)."]}